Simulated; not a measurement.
{"material": "amorphous La₂O₃", "defect": "Sc in place of La", "method": "These results are calculated by density functional theory, in the hybrid HSE06 unless a key names another functional. The film is modelled by 6 periodic cells, with no surface, which were chosen from 9 for a low energy and a wide gap. First the learned potential PET-MAD-S 1.6 quenched them from the melt at about 400 K/ps, with springs to keep hot anions from pairing. r²SCAN then aged each by keeping whichever of over 100 local disturbances lowered it, and r²SCAN+rVV10 relaxed it to zero stress. Plain r²SCAN then relaxed its atoms once more. Each site is a random La atom of a cell. The film only relaxes about the defect, and isn't melted or annealed with it, so an impurity that was there during growth may be bonded otherwise. Our plane-wave PAW DFT code relaxed each charge at fixed volume and spin, first in r²SCAN (500 eV) from distorted starts and from the neighbouring charges' structures, and then in HSE06 (450 eV) from the best of those, at Γ. Spin–orbit coupling and zero-point motion are left out. Charged cells have Kumagai and Oba's correction, and vertical levels that of Gake et al., both in our own code, with the film's dielectric constants from perturbation theory in r²SCAN, at Γ in one to three of its cells.", "known_error": "In our tests, mostly on vacancies, H and main-group guests in oxides and nitrides, a site's thermodynamic level in HSE06 moved by 0.05 eV in VASP at the same structures (root mean square), by 0.2 in a cell four times as large, and by 0.2 with 60% more starts, which moved a mean of six sites by 0.1. Most hardly moved, and a few by 1 eV or more. Those starts moved HSE06's vertical levels by 0.4 eV, and formation energies in both HSE06 and r²SCAN by 0.2, apart from two sites in Si₃N₄. Where we compared them, HSE06's gaps of such cells lay from about 1.5 eV under measured ones (SiO₂ and AlN) to about 1 over (Nb₂O₅), so whether a level near an edge is in a real film's gap isn't settled.", "check_against_measurements": "In HSE06, eleven vertical levels in amorphous oxides were 0.9 eV from measured absorption, photoemission and detrapping energies (root mean square), which misses our bar of 0.6, though an absorption also has the attraction that these leave out. The error in a change was 1.2 eV, against 2.1 for predicting none. HSE06's thermodynamic levels in two silicate glasses failed against redox potentials in melts: under 80% of pairs were in order, and changes were worse than predicting none. A melt compensates each charge and these cells don't, and the errors follow the defect's charge, by about 1 eV for each unit.", "definitions": "A level is the Fermi level at which two relaxed charges are equal in energy, whatever barrier lies between them. A vertical level keeps the atoms of its first charge, and has no attraction between electron and hole. Each method's edges are its own highest filled and lowest empty levels of the same cell with nothing added. They can be tail states, and they and the film's own traps can lie on the miscoordinated atoms that a fast quench leaves. U is the level at which a charge gains an electron less that at which it loses one. It is given only at sites where every carrier is on or beside the defect, and the spin on the Sc changes in both steps with no bond between anions made or broken, so its mean needn't be the difference of the mean levels. A carrier counts as spread if under about half of it lies in a sphere of 15 atoms' volume. So small a cell can't hold a shallow, hydrogen-like state. A state with no unpaired electron is spin-restricted. Each method has its own state of each charge, which is the lowest that it found, except that one with a spread carrier has to be 0.7 eV lower to count, and one with a carrier trapped elsewhere 0.5 eV. Charges that weren't tried can be lower, as the film itself can trap further carriers. A bond is any contact within 0.45 Å of the covalent radii's sum that no third atom bridges at over 80°. Formation energies have the Fermi level at the method's own valence edge, and exchange atoms with hcp Sc and double hcp La. They leave out what the glass itself gained, where undoing the defect shows a gain. If the Sc held all the change, its formal valence would be the charge plus 3. An atom's spin or share is that in its Voronoi cell.", "charges_tried": ["+1", "0", "−1"], "site": "2 of 6", "place_angstrom": [6.46, 4.61, 10.71], "bonds_of_the_La_that_was_there_in_r2scan": "O at 2.46, O at 2.47, O at 2.48, O at 2.50, O at 2.52, O at 2.53, O at 2.59 Å", "the_host_cells_atoms_by_number_of_bonds_in_r2scan": {"La": {"5": 3, "6": 22, "7": 17}, "O": {"3": 2, "4": 45, "5": 16}}, "structure_before_relaxing_made_from_the_r2scan_host": {"lattice_angstrom": [[12.335, 0.01, 0.877], [-0.002, 11.913, -0.196], [0.878, -0.191, 12.396]], "positions_angstrom": {"La1": [11.72, 5.11, 2.46], "La2": [-0.55, 11.29, 6.89], "La3": [0.9, 1.71, 1.1], "La4": [11.91, 8.24, 10.0], "La5": [2.47, 1.95, 6.88], "La6": [9.35, 4.81, 5.57], "La7": [5.28, 7.83, 4.28], "La8": [2.35, 6.82, 10.93], "La9": [1.89, 8.21, 2.51], "La10": [5.73, 7.85, 12.79], "La11": [8.53, 6.84, 8.87], "La12": [2.26, 8.27, 6.53], "La13": [7.99, 1.18, 5.45], "La14": [11.58, 1.24, 11.37], "La15": [8.39, 9.95, 6.96], "La16": [6.01, 4.24, 5.28], "La17": [12.45, 4.73, 8.74], "La18": [10.78, 10.87, 4.15], "La19": [6.68, 4.96, 1.93], "La20": [8.9, 7.6, 3.57], "La21": [12.09, 2.6, 5.4], "La22": [7.6, 1.67, 12.26], "La23": [9.28, 2.29, 2.24], "La24": [8.81, 10.61, 10.52], "La25": [4.78, 1.64, 3.23], "La26": [5.71, 0.94, 9.25], "La27": [4.99, 11.0, 5.89], "La28": [4.18, 5.23, 8.03], "La29": [11.47, 10.15, 0.89], "La30": [1.86, 11.37, 3.78], "La31": [7.36, 10.86, 2.18], "La32": [4.02, 11.33, 0.02], "La33": [5.31, 8.68, 8.92], "La34": [8.42, 8.11, 0.33], "La35": [2.36, 10.85, 9.66], "La36": [3.16, 4.82, 1.18], "La37": [2.68, 2.66, 10.33], "La38": [10.42, 4.86, 11.69], "La39": [9.26, 2.66, 8.71], "La40": [11.43, 7.8, 6.16], "La41": [2.6, 4.99, 4.57], "O42": [13.7, 0.99, 9.83], "O43": [10.68, 9.62, 11.58], "O44": [9.04, 0.3, 3.48], "O45": [5.75, 0.48, 1.49], "O46": [4.12, 3.51, 6.28], "O47": [9.9, 0.02, 6.37], "O48": [3.83, 12.54, 10.68], "O49": [4.22, 10.81, 8.15], "O50": [10.41, 9.34, 8.23], "O51": [6.82, 8.51, 2.63], "O52": [7.16, 2.91, 3.63], "O53": [9.44, 6.22, 1.58], "O54": [1.07, 9.84, 7.94], "O55": [4.53, 5.93, 11.65], "O56": [6.68, -0.18, 10.95], "O57": [13.6, 3.72, 6.82], "O58": [6.92, 11.98, 7.09], "O59": [12.28, 0.83, 3.84], "O60": [8.77, 4.7, 9.81], "O61": [4.46, 9.42, 14.0], "O62": [2.85, 0.79, 2.04], "O63": [1.49, 7.08, 4.57], "O64": [8.97, 3.46, 13.06], "O65": [13.6, 8.9, 11.7], "O66": [9.36, 6.72, 6.78], "O67": [0.82, 0.82, 5.74], "O68": [2.44, 3.52, 12.39], "O69": [7.61, 9.08, 9.07], "O70": [3.99, 6.8, 2.36], "O71": [4.2, 6.32, 5.82], "O72": [7.81, 3.28, 6.62], "O73": [9.55, 9.46, 2.18], "O74": [2.21, 4.11, 8.59], "O75": [9.97, 7.04, 10.69], "O76": [10.15, 0.45, 9.63], "O77": [0.04, 12.14, -0.8], "O78": [4.74, 3.26, 9.47], "O79": [6.17, 6.3, 8.95], "O80": [8.75, 0.69, 0.34], "O81": [6.63, 6.41, 0.06], "O82": [4.5, 4.07, 3.35], "O83": [7.11, 6.02, 4.21], "O84": [11.06, 3.02, 0.91], "O85": [7.36, 2.37, 10.06], "O86": [0.24, 6.95, 7.19], "O87": [5.2, 3.7, 0.49], "O88": [6.73, 9.67, 0.01], "O89": [1.15, 6.62, 0.94], "O90": [3.41, 9.48, 4.81], "O91": [10.41, 3.51, 3.92], "O92": [3.61, 9.33, -1.38], "O93": [6.29, -0.03, 4.3], "O94": [11.18, 3.22, 10.17], "O95": [3.25, 7.37, 8.6], "O96": [12.62, 5.98, 11.01], "O97": [12.51, -1.95, 6.03], "O98": [9.59, 9.13, 5.15], "O99": [1.11, 3.88, 2.87], "O100": [6.24, 9.04, 6.2], "O101": [10.73, 3.74, 7.1], "O102": [12.7, 9.93, 2.89], "O103": [10.87, 6.38, 4.28], "O104": [3.54, 0.73, 5.07], "Sc105": [6.46, 4.61, 10.71]}}, "gap_in_hse06_ev": 4.82, "gap_in_r2scan_ev": 3.8, "levels": [{"charges": "+1/0", "above_valence_edge_in_hse06_ev": 0.69, "below_conduction_edge_in_hse06_ev": 4.14, "above_valence_edge_in_r2scan_ev": 0.09, "notes_on_hse06": ["Here the spin changes on the atoms beside the Sc, and hardly on the Sc itself."]}, {"charges": "0/−1", "above_valence_edge_in_hse06_ev": 3.92, "below_conduction_edge_in_hse06_ev": 0.9, "above_valence_edge_in_r2scan_ev": 3.15, "notes_on_hse06": ["Here a carrier lies mainly on the film's atoms beyond the defect's first neighbours at charge −1, in a trap that the film has anyway or that the defect made."]}], "vertical_levels": [{"from_charge": "+1", "to_charge": "0", "above_valence_edge_in_hse06_ev": 2.13, "below_conduction_edge_in_hse06_ev": 2.7}], "states_in_hse06": [{"charge": "+1", "unpaired_electrons": 1, "carriers": "on or beside the defect", "lowest_of_the_charges_tried_at_fermi_levels": "below 0.69 eV", "formation_energy_in_r2scan_ev": -0.86, "correction_included_in_hse06_ev": -0.05, "bonds_of_the_added_Sc": "O at 2.01, O at 2.04, O at 2.11, O at 2.13, O at 2.15, O at 2.25 Å", "atoms_with_most_spin": [{"atom": "O60", "spin": 0.82, "from_the_added_atom_angstrom": 2.2, "bonds": "Sc at 2.25, La at 2.57, La at 2.67, La at 2.68 Å"}, {"atom": "O85", "spin": 0.1, "from_the_added_atom_angstrom": 4.1, "bonds": "La at 2.24, La at 2.33, La at 2.35, La at 2.75 Å"}], "other_minima": [{"uncorrected_energy_over_this_in_hse06_ev": -0.28, "unpaired_electrons": 1, "carriers": "some trapped elsewhere in the film"}, {"uncorrected_energy_over_this_in_hse06_ev": 0.09, "unpaired_electrons": 1}, {"uncorrected_energy_over_this_in_hse06_ev": 0.47, "unpaired_electrons": 1}], "unpaired_electrons_tried_in_either_method": [1], "starts": {"HSE06": 4, "r²SCAN": 13}, "largest_force_ev_per_angstrom": 0.014, "relaxed_positions_of_atoms_that_moved_over_0.15_angstrom": {"La1": [11.82, 4.69, 2.46], "La2": [-0.38, 11.19, 6.76], "La3": [1.16, 1.26, 1.04], "La4": [11.59, 8.27, 9.92], "La5": [2.74, 1.65, 6.98], "La6": [9.38, 4.8, 5.32], "La7": [5.22, 7.75, 4.5], "La8": [2.03, 6.77, 10.78], "La9": [0.82, 8.08, 2.53], "La10": [4.87, 7.97, 13.02], "La11": [8.26, 6.38, 8.85], "La13": [8.17, 1.2, 5.31], "La14": [11.77, 1.59, 11.27], "La15": [8.23, 9.45, 7.0], "La17": [12.62, 4.79, 8.84], "La19": [6.51, 5.38, 1.84], "La20": [8.94, 7.87, 3.23], "La21": [12.22, 2.4, 5.46], "La22": [7.4, 2.24, 11.9], "La23": [9.04, 2.27, 2.07], "La24": [8.88, 11.4, 10.23], "La26": [6.13, 1.61, 8.57], "La27": [5.18, 11.03, 5.94], "La29": [10.71, 10.27, 0.65], "La30": [2.19, 11.15, 3.77], "La31": [7.08, 10.87, 2.28], "La32": [4.32, 11.52, -0.18], "La33": [5.31, 8.54, 9.11], "La34": [7.62, 8.33, -0.31], "La35": [2.21, 10.85, 9.98], "La36": [2.97, 4.81, 1.31], "La37": [3.04, 2.67, 10.48], "La38": [10.31, 4.94, 11.84], "La39": [9.8, 2.43, 8.22], "La40": [11.24, 7.71, 6.22], "O42": [13.89, 1.28, 10.08], "O43": [10.17, 9.71, 11.18], "O44": [9.09, 0.18, 3.26], "O45": [6.0, 0.88, 1.32], "O46": [4.8, 3.07, 7.01], "O47": [10.42, 0.84, 6.25], "O48": [3.37, 12.47, 11.32], "O49": [4.32, 12.08, 7.86], "O50": [10.48, 9.34, 7.95], "O51": [6.84, 9.04, 3.73], "O52": [7.28, 2.9, 3.79], "O53": [8.49, 6.58, 1.19], "O55": [4.13, 5.95, 11.65], "O56": [6.6, 0.17, 10.74], "O57": [13.94, 3.68, 7.1], "O58": [7.38, 11.77, 6.99], "O59": [12.6, 0.5, 3.89], "O60": [7.98, 4.51, 10.6], "O61": [3.39, 9.23, 14.34], "O62": [3.13, 0.57, 2.05], "O64": [8.73, 3.59, 13.23], "O65": [13.15, 8.96, 11.66], "O66": [9.13, 6.71, 6.78], "O67": [1.03, 0.69, 5.79], "O68": [2.34, 3.24, 12.56], "O69": [7.66, 8.66, 9.27], "O70": [4.28, 6.69, 2.42], "O71": [4.3, 5.95, 5.89], "O72": [7.96, 3.22, 6.68], "O73": [8.67, 9.41, 1.49], "O74": [2.3, 4.55, 9.23], "O75": [9.73, 6.82, 10.48], "O76": [10.71, 0.51, 9.41], "O77": [-0.29, 12.1, -0.77], "O78": [5.17, 3.44, 9.93], "O79": [5.95, 6.24, 9.24], "O80": [8.79, 0.99, -0.19], "O81": [5.91, 6.72, -0.16], "O82": [4.37, 3.95, 3.55], "O84": [10.71, 3.43, 0.76], "O85": [8.14, 2.03, 9.68], "O87": [4.95, 4.07, 0.37], "O88": [5.76, 9.69, 0.53], "O89": [1.05, 6.42, 0.94], "O90": [3.54, 9.49, 5.1], "O91": [10.46, 3.27, 3.83], "O92": [3.24, 9.68, -1.48], "O93": [6.32, 0.15, 4.37], "O94": [11.05, 3.5, 9.97], "O96": [12.34, 6.08, 11.0], "O97": [12.56, -2.14, 5.76], "O100": [5.91, 8.89, 6.84], "O101": [10.97, 4.0, 6.86], "O102": [11.27, 9.26, 2.69], "O103": [10.75, 6.34, 4.06], "O104": [3.7, 0.66, 5.03], "Sc105": [5.87, 5.13, 11.06]}}, {"charge": "0", "unpaired_electrons": 0, "lowest_of_the_charges_tried_at_fermi_levels": "above 0.69 eV and below 3.92 eV", "formation_energy_in_r2scan_ev": -0.77, "bonds_of_the_added_Sc": "O at 2.07, O at 2.08, O at 2.10, O at 2.10, O at 2.17, O at 2.23 Å", "unpaired_electrons_tried_in_either_method": [0], "starts": {"HSE06": 1, "r²SCAN": 11}, "largest_force_ev_per_angstrom": 0.032, "relaxed_positions_of_atoms_that_moved_over_0.15_angstrom": {"La1": [11.74, 4.67, 2.38], "La2": [-0.35, 11.23, 6.81], "La3": [1.17, 1.28, 1.07], "La4": [11.61, 8.28, 9.93], "La5": [2.68, 1.85, 7.07], "La6": [9.35, 4.75, 5.33], "La7": [5.4, 7.72, 4.88], "La8": [2.08, 7.07, 10.88], "La9": [0.76, 8.1, 2.53], "La10": [5.24, 8.23, 13.86], "La11": [8.26, 6.3, 8.92], "La12": [2.13, 8.25, 6.59], "La13": [8.15, 1.12, 5.33], "La14": [11.83, 1.65, 11.3], "La15": [8.28, 9.57, 7.16], "La16": [6.02, 4.12, 5.41], "La17": [12.59, 4.8, 8.74], "La18": [10.81, 10.95, 4.28], "La19": [6.37, 5.33, 1.95], "La20": [8.99, 7.82, 3.13], "La21": [12.26, 2.45, 5.44], "La22": [7.18, 2.38, 11.82], "La23": [8.97, 2.24, 2.06], "La24": [8.86, 11.47, 10.45], "La26": [6.16, 1.57, 8.61], "La27": [5.08, 11.1, 6.01], "La28": [4.16, 5.21, 8.24], "La29": [10.59, 10.42, 0.63], "La30": [2.15, 11.23, 3.84], "La31": [7.08, 10.9, 2.18], "La32": [4.28, 11.53, -0.26], "La33": [5.32, 8.59, 9.19], "La34": [7.55, 8.27, -0.35], "La35": [2.17, 10.97, 9.94], "La36": [2.81, 4.95, 1.08], "La37": [3.12, 2.8, 10.52], "La38": [10.06, 4.86, 11.8], "La39": [9.8, 2.36, 8.26], "La40": [11.18, 7.7, 6.22], "La41": [2.55, 5.09, 4.46], "O42": [13.84, 1.2, 10.09], "O43": [10.12, 9.65, 11.2], "O44": [9.08, 0.15, 3.26], "O45": [6.05, 0.92, 1.28], "O46": [4.84, 3.12, 7.14], "O47": [10.38, 0.76, 6.3], "O48": [3.38, 12.6, 11.33], "O49": [4.26, 12.15, 7.89], "O50": [10.51, 9.34, 7.89], "O51": [6.12, 8.78, 3.0], "O52": [7.3, 2.83, 3.89], "O53": [8.34, 6.53, 1.19], "O55": [3.82, 5.35, 11.15], "O56": [6.5, 0.18, 10.7], "O57": [13.84, 3.69, 6.82], "O58": [7.31, 11.76, 7.0], "O59": [12.58, 0.49, 3.91], "O60": [7.9, 4.74, 10.74], "O61": [3.28, 9.33, 14.47], "O62": [3.14, 0.56, 2.08], "O63": [1.24, 7.04, 4.59], "O64": [8.57, 3.55, 13.29], "O65": [13.07, 9.1, 11.69], "O66": [9.16, 6.6, 6.82], "O67": [1.02, 0.74, 5.84], "O68": [2.11, 3.23, 12.52], "O69": [7.66, 8.63, 9.35], "O70": [3.86, 6.53, 2.67], "O71": [4.26, 5.95, 5.97], "O72": [7.96, 3.12, 6.74], "O73": [8.62, 9.36, 1.46], "O74": [2.3, 3.97, 8.67], "O75": [9.81, 6.82, 10.48], "O76": [10.73, 0.47, 9.51], "O77": [-0.25, 12.16, -0.73], "O78": [5.41, 3.24, 10.15], "O79": [5.94, 6.3, 9.32], "O80": [9.04, 0.75, 0.03], "O81": [5.5, 6.85, 0.1], "O82": [4.53, 3.9, 3.67], "O84": [10.55, 3.47, 0.74], "O85": [8.25, 1.84, 9.77], "O86": [0.09, 7.01, 7.17], "O87": [4.88, 4.14, 0.47], "O88": [5.91, 9.88, 0.31], "O89": [0.99, 6.51, 0.83], "O90": [3.56, 9.47, 5.19], "O91": [10.46, 3.27, 3.8], "O92": [3.14, 9.79, -1.6], "O94": [11.03, 3.52, 9.95], "O96": [12.63, 6.18, 10.85], "O97": [12.5, -2.12, 5.75], "O98": [9.26, 9.22, 5.09], "O100": [6.0, 8.91, 6.84], "O101": [10.93, 3.95, 6.85], "O102": [11.15, 9.23, 2.7], "O103": [10.67, 6.34, 3.99], "O104": [3.7, 0.75, 5.07], "Sc105": [5.92, 5.19, 11.1]}}, {"charge": "−1", "unpaired_electrons": 1, "carriers": "some trapped elsewhere in the film", "lowest_of_the_charges_tried_at_fermi_levels": "above 3.92 eV", "formation_energy_in_r2scan_ev": 2.38, "correction_included_in_hse06_ev": 0.11, "bonds_of_the_added_Sc": "O at 2.06, O at 2.06, O at 2.11, O at 2.12, O at 2.19, O at 2.25 Å", "atoms_with_most_spin": [{"atom": "La16", "spin": 0.25, "from_the_added_atom_angstrom": 5.8, "bonds": "O at 2.26, O at 2.37, O at 2.38, O at 2.52, O at 2.57, O at 3.05 Å"}, {"atom": "La11", "spin": 0.12, "from_the_added_atom_angstrom": 3.4, "bonds": "O at 2.29, O at 2.31, O at 2.36, O at 2.43, O at 2.51 Å"}, {"atom": "La28", "spin": 0.12, "from_the_added_atom_angstrom": 3.4, "bonds": "O at 2.31, O at 2.38, O at 2.40, O at 2.43, O at 2.50, O at 2.94, O at 3.05 Å"}, {"atom": "La7", "spin": 0.11, "from_the_added_atom_angstrom": 6.5, "bonds": "O at 2.28, O at 2.30, O at 2.35, O at 2.47, O at 2.73 Å"}], "unpaired_electrons_tried_in_either_method": [1], "starts": {"HSE06": 2, "r²SCAN": 12}, "largest_force_ev_per_angstrom": 0.04, "relaxed_positions_of_atoms_that_moved_over_0.15_angstrom": {"La1": [11.71, 4.63, 2.37], "La2": [-0.27, 11.2, 6.81], "La3": [1.17, 1.29, 1.05], "La4": [11.59, 8.24, 9.92], "La5": [2.71, 1.88, 7.05], "La6": [9.35, 4.74, 5.34], "La7": [5.63, 7.65, 5.14], "La8": [2.01, 6.96, 10.87], "La9": [0.91, 8.0, 2.5], "La10": [5.29, 8.2, 14.07], "La11": [8.17, 6.33, 8.9], "La13": [8.21, 1.11, 5.29], "La14": [11.85, 1.6, 11.3], "La15": [8.36, 9.65, 7.21], "La16": [6.08, 4.1, 5.46], "La17": [12.61, 4.76, 8.7], "La19": [6.5, 5.18, 1.97], "La20": [9.01, 7.77, 3.14], "La21": [12.26, 2.42, 5.41], "La22": [7.18, 2.33, 11.79], "La23": [9.0, 2.18, 2.04], "La24": [8.87, 11.41, 10.45], "La25": [4.91, 1.74, 3.19], "La26": [6.22, 1.66, 8.54], "La27": [5.11, 11.13, 5.98], "La28": [4.24, 5.33, 8.25], "La29": [10.59, 10.35, 0.65], "La30": [2.19, 11.24, 3.84], "La31": [7.08, 10.87, 2.22], "La32": [4.27, 11.52, -0.2], "La33": [5.34, 8.7, 9.27], "La34": [7.54, 8.21, -0.32], "La35": [2.16, 10.94, 9.97], "La36": [2.77, 4.89, 1.06], "La37": [3.14, 2.79, 10.47], "La38": [10.11, 4.85, 11.73], "La39": [9.83, 2.27, 8.25], "La40": [11.22, 7.68, 6.22], "La41": [2.52, 5.13, 4.45], "O42": [13.86, 1.21, 10.08], "O43": [10.12, 9.59, 11.24], "O44": [9.12, 0.07, 3.22], "O45": [6.08, 0.9, 1.33], "O46": [4.82, 3.19, 7.11], "O47": [10.4, 0.67, 6.29], "O48": [3.39, 12.61, 11.34], "O49": [4.33, 12.24, 7.84], "O50": [10.56, 9.34, 7.91], "O51": [6.14, 8.76, 3.2], "O52": [7.35, 2.89, 3.84], "O53": [8.41, 6.46, 1.17], "O54": [1.22, 9.86, 7.97], "O55": [3.81, 5.31, 11.16], "O56": [6.54, 0.14, 10.76], "O57": [13.82, 3.66, 6.79], "O58": [7.36, 11.79, 6.96], "O59": [12.6, 0.45, 3.9], "O60": [7.89, 4.78, 10.75], "O61": [3.35, 9.39, 14.44], "O62": [3.16, 0.64, 2.09], "O63": [1.14, 7.01, 4.61], "O64": [8.62, 3.47, 13.23], "O65": [13.06, 9.04, 11.69], "O66": [9.31, 6.52, 6.9], "O67": [1.06, 0.73, 5.83], "O68": [2.06, 3.2, 12.45], "O69": [7.7, 8.75, 9.38], "O70": [3.16, 6.64, 2.54], "O71": [3.96, 6.23, 6.01], "O72": [7.91, 2.96, 6.76], "O73": [8.59, 9.3, 1.47], "O74": [2.36, 4.05, 8.64], "O75": [9.77, 6.81, 10.46], "O76": [10.75, 0.41, 9.51], "O77": [-0.25, 12.1, -0.72], "O78": [5.45, 3.26, 10.13], "O79": [5.91, 6.45, 9.55], "O80": [9.06, 0.69, 0.03], "O81": [5.49, 6.76, 0.32], "O82": [4.59, 4.1, 3.62], "O84": [10.55, 3.41, 0.72], "O85": [8.27, 1.82, 9.77], "O87": [4.89, 4.05, 0.51], "O88": [5.87, 9.82, 0.38], "O89": [0.82, 6.43, 0.75], "O90": [3.61, 9.49, 5.21], "O91": [10.44, 3.2, 3.8], "O92": [3.14, 9.89, -1.58], "O94": [11.06, 3.46, 9.93], "O96": [12.53, 6.08, 10.86], "O97": [12.57, -2.11, 5.77], "O98": [9.27, 9.18, 5.12], "O100": [6.07, 9.0, 6.93], "O101": [10.93, 3.85, 6.85], "O102": [11.19, 9.15, 2.71], "O103": [10.65, 6.26, 4.02], "O104": [3.74, 0.81, 5.05], "Sc105": [5.92, 5.19, 11.18]}}]}